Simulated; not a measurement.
{"step": "SiClI2* → SiI2* + Cl*", "face": "NbSi₂(10-12)", "about": "Part of a network of reactions for the thermal atomic layer deposition of NbSi2 on itself. The slab was cut from the crystal at rev-vdW-DF2's lattice (a = 4.810, c = 6.607 Å), and is 7.6 Å thick, with its lowest 52% of atoms held and Si outermost. In rev-vdW-DF2 it had the lowest surface energy, by only 1 to 3%, of 24 endings of 6 low-index faces that aren't polar, each in its smallest cell, at chemical potentials midway between those of the film's equilibria with its two neighbouring solids. In rev-vdW-DF2's tests of this slab with Cl, CO and an adatom, a finer k-mesh than the energies' moved an energy of adsorption by up to 0.006 eV (0.5%), a wider cell (where the site was the same) by 0.01 eV (1.0%), and more held layers by 0.03 eV (2.5%), where the percentages are of those energies' mean size.", "method": "Plane-wave PAW DFT in our DFT code. rev-vdW-DF2 made the structures and vibrations, from starts that learned potentials proposed, and r²SCAN+rVV10, optB88-vdW and RPBE are single points on those structures. optB88-vdW is close kin to rev-vdW-DF2, so their agreement shows little, and RPBE has no dispersion, so it binds large fragments too weakly. A star marks what is adsorbed. Each fragment is alone in its cell on a clean face, where a film that grows is crowded and rough. Energies are electronic, with no zero-point energy unless they say so. The slab is Nb27Si60, with its lowest 45 atoms held, in a cell of 1.53 nm² by 25 Å, with a dipole correction. Its k-mesh is 2×2 shifted for structures and 3×3 shifted for energies, which are extrapolated from a Gaussian smearing of 0.2 eV. Each energy had a search for lower electronic states. rev-vdW-DF2's also tested for a magnet, and the other methods have spin only where it found one. Wavenumbers are with the slab held still, so by the reduced mass the stretch of a bond to one of its atoms is too low, by up to about half where that atom is much the lighter. Reactants and products are each at their lowest found, and apart, from runs that aren't among those timed here. Atoms count as bonded within 1.22 times the sum of their covalent radii plus 0.1 Å, and hollows of different stacking aren't told apart.", "search": "The learned potential PET-MAD began 18 scans and 40 guesses with the bonds half made, and refined the lowest, which it also tried at 24 other places. Another learned potential climbed from 32 copies of the lowest tops. DFT tried 4 of the lowest paths, and a lower one may exist. Moves between sites and conformers are taken to be faster than the step. One calculator jumped between all these structures, which is the likely cause of any warning on its trajectory's energy.", "known_errors": ["Against 15 barriers of small molecules on Ru, Rh, Ir and NiAl, derived from measurements (three are those of functionals that match molecular beams, one of them RPBE), the mean absolute error was 0.41 eV (46% of the mean size) in rev-vdW-DF2, 0.50 (55%) in r²SCAN+rVV10, 0.35 (39%) in optB88-vdW and 0.16 (18%) in RPBE. On average rev-vdW-DF2 put the 7 from the gas 0.56 eV (77%) too low, the 5 splittings on the surface 0.29 eV (31%) too low and the 3 recombinations 0.28 eV (22%) too high. In rev-vdW-DF2, 29 differences between them of over 0.2 eV (0.87 on average) were 58% off, and 86% had the right sign. So rev-vdW-DF2 missed our pass mark (0.2 eV and 25%, with differences under 50% off and 85% right in sign). RPBE met it. Trends between faces are barely tested. No measured case had a halogen, a precursor or a large ligand, or was on Mo or a silicide.", "A random 162 steps were searched again on PET-MAD alone, about three times as hard and from another seed. In rev-vdW-DF2 its top was over 0.1 eV lower (about 14% of a typical barrier) in 24, and that much higher in 11. Only 10 of the lower ones were converged saddles that lead to the products, and those were at most 0.5 eV lower.", "As a test of the program alone, VASP made r²SCAN+rVV10 single points on the same structures for 1099 steps of smaller fragments without spin. Its barriers differed from our DFT code's by a mean 0.004 eV (0.6% of their mean size), and by at most 0.03."], "outcome": "The top is a saddle that was converged on DFT's forces, with a negative curvature along its mode. DFT relaxations from its two sides gave the structures before and after it. Those could stop at 0.05 eV/Å, so either may be a shelf and no true minimum.", "top_above_the_reactants_eV": {"rev-vdW-DF2": 0.34, "r²SCAN+rVV10": 0.38, "optB88-vdW": 0.36, "RPBE": 0.35, "range": "0.04 eV, 11% of their mean size (0.04 eV without RPBE)"}, "reaction_energy_eV": {"rev-vdW-DF2": -0.41, "r²SCAN+rVV10": -0.7, "optB88-vdW": -0.3, "RPBE": -0.31, "range": "0.40 eV, 93% of their mean size (0.40 eV without RPBE)", "signs": "agree"}, "rates": {"about": "By transition-state theory, at kT/h over the highest in free energy of the top and the two sides, with no tunnelling, diffusion or count of equivalent paths. Where two fragments meet, a constant is per site, and is to be multiplied by both coverages. The adsorbate's atoms vibrate harmonically on a rigid slab, with imaginary modes and those under 50 cm⁻¹ raised to that, which understates the entropy of what is loosely bound.", "°C": [200, 300, 400], "forward": {"rev-vdW-DF2_zero_point_change_to_the_top_eV": -0.02, "rev-vdW-DF2_prefactor_over_the_top_at_300_°C_per_s": "3.7e+12", "log10_rate_constant_per_s": {"rev-vdW-DF2": [9.0, 9.7, 10.1], "r²SCAN+rVV10": [8.7, 9.4, 9.9], "optB88-vdW": [8.9, 9.5, 10.0], "RPBE": [8.9, 9.6, 10.0], "range": [0.3, 0.3, 0.2], "range_without_RPBE": [0.3, 0.3, 0.2]}}, "backward": {"rev-vdW-DF2_zero_point_change_to_the_top_eV": -0.01, "rev-vdW-DF2_prefactor_over_the_top_at_300_°C_per_s": "7.1e+12", "log10_rate_constant_per_s": {"rev-vdW-DF2": [4.9, 6.3, 7.3], "r²SCAN+rVV10": [1.5, 3.5, 4.9], "optB88-vdW": [5.9, 7.1, 8.0], "RPBE": [5.8, 7.1, 7.9], "range": [4.4, 3.6, 3.1], "range_without_RPBE": [4.4, 3.6, 3.1]}}}, "in_rev-vdW-DF2": {"apart": {"SiClI2*": "Si to 1 Nb; I to 1 Nb and 1 Si", "Cl*": "Cl to 1 Nb and 1 Si", "SiI2*": "I to 1 Nb; Si to 1 Nb and 3 Si"}, "along_the_path": {"before": {"eV_against_the_top_on_the_structures_mesh": -0.33, "parting_Cl1–Si2_Å": 2.1, "bonded": "Si to 1 Nb; I to 1 Nb and 1 Si"}, "top": {"eV_against_the_top_on_the_structures_mesh": 0.0, "parting_Cl1–Si2_Å": 2.73, "bonded": "Cl to 1 Si; Si to 1 Nb and 1 Si; I to 1 Nb"}, "after": {"eV_against_the_top_on_the_structures_mesh": -0.24, "parting_Cl1–Si2_Å": 4.19, "bonded": "Cl to 1 Nb and 1 Si; Si to 1 Nb and 1 Si; I to 1 Nb"}}, "at_the_top": {"bonds_to_the_slab_Å": {"Cl1–Si(s)": [2.24], "Si2–Nb(s)": [2.49], "Si2–Si(s)": [2.73], "I4–Nb(s)": [3.13]}, "own_bonds_Å": {"Si2–I3": 2.48, "Si2–I4": 2.6}, "bader_charge_e": -0.75, "bader_charges_e": {"Cl1": -0.69, "Si2": 0.72, "I3": -0.41, "I4": -0.36}, "work_function_eV": {"clean": 4.98, "with_it": 4.91}, "d_band_centre_of_the_bonded_atoms_when_clean_eV": 0.62, "largest_move_of_a_slab_atom_Å": 0.15, "wavenumbers_cm-1": "104i 25 29 39 58 66 76 99 132 244 273 393", "structure_Å": "Cl1 0.00 0.00 2.30; Si2 1.87 1.87 1.60; I3 3.17 1.71 3.70; I4 0.22 3.85 1.97; Si(s) -0.12 0.02 0.06; Nb(s) 2.20 1.23 -0.78; Si(s) 3.20 3.64 0.01; Nb(s) 0.76 4.15 -1.10"}}, "doubts": ["Some of these results are doubtful; see the notes after them."], "notes_on_the_results": {"doubts": ["SiI2* moves distant atoms of the slab by up to 0.8 Å, so its energy may include a change of the face itself."]}, "run_times": ["a search for a fragment's poses with the learned potential PET-MAD (91 atoms): 471 s on 16 vCPUs (AMD EPYC).", "a search for a step's saddles with the learned potential PET-MAD (91 atoms): 1,157 s on 16 vCPUs (AMD EPYC).", "rev-vdW-DF2 search for a saddle and its ends in our DFT code, with the learned potential PET-MAD choosing the steps, 2 runs (91 atoms): 629 to 904 s each on 16 vCPUs (AMD EPYC, Intel Xeon).", "rev-vdW-DF2 relaxation of a slab in our DFT code (87 atoms): 33 s on 16 vCPUs (AMD EPYC).", "rev-vdW-DF2 single point on a slab in our DFT code, with a search for lower electronic states, 3 runs (87 to 91 atoms): 16 to 427 s each on 16 vCPUs (AMD EPYC, Intel Xeon).", "r²SCAN+rVV10 single point on a slab in our DFT code, with a search for lower electronic states, 2 runs (87 to 91 atoms): 89 to 334 s each on 16 vCPUs (AMD EPYC, Intel Xeon).", "optB88-vdW single point on a slab in our DFT code, with a search for lower electronic states, 2 runs (87 to 91 atoms): 48 to 103 s each on 16 vCPUs (AMD EPYC).", "RPBE single point on a slab in our DFT code, with a search for lower electronic states, 2 runs (87 to 91 atoms): 24 to 32 s each on 16 vCPUs (AMD EPYC).", "searches for saddles and their ends with a learned potential, and not DFT (91 atoms): 25 s on one shared H100.", "rev-vdW-DF2 force constants of an adsorbate by finite differences in our DFT code (91 atoms): 287 s on 16 vCPUs (AMD EPYC)."]}